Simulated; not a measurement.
{"formula": "SiO2", "space_group": "P3_221", "property": "point defect", "of": {"defect": "Pb on Si's site"}, "method": {"name": "DD-RSH-CAM supercell at one k-point, with the atoms relaxed from where r²SCAN left them after a search in PBEsol, and corrected for its size, with r²SCAN's changes of energy in a larger supercell of 162 atoms", "program": "VASP 6.6.1, with our DFT code for the band gap and the permittivities, and pydefect 0.10.1 for the correction", "known_error": "This sort of defect wasn't checked systematically, but donors' levels deeper than 0.1 eV were 0.4 eV from measured ones on average, and anion vacancies' 0.2 eV; those tests had no larger supercell and no relaxation in the hybrid. This method failed a later check on impurities of many sorts, though it would have passed without the cases in Ge. It missed 6 of 24 measured levels, and we allowed at most a fifth. With each missed one put at a band edge, it was off by 19% of the gap on average, and a guess of mid-gap by 28%. That leaves out 82 more, which it hadn't settled or hadn't been run for. Of the 17 in hosts other than Ge it missed 3, and was off by 14%, against that guess's 25%."}, "notes": ["Charges from +2 to −2 were calculated, in a supercell of 72 atoms whose images lie 9.8 Å apart. There, at one mean-value k-point, away from Γ, VASP relaxed 23 defect structures with PBEsol, and then, with r²SCAN, the best at each charge that the defect held. A relaxation stops, often at its first step in the second functional, once it is predicted to gain under 4 meV more in the first or 8 meV in the second, and that gain is counted. One that runs out of steps may have up to 50 meV left. The size correction (after Kumagai and Oba) uses a static permittivity of 4.4 to 4.6 by axis.", "An electron that might trap itself beside it wasn't sought.", "The remaining notes are on the crystal's structure and ground state.", "The gap in r²SCAN is typically 20 to 30% too narrow, by our tests."], "caution": "Some of these results are doubtful; see the notes after them.", "structure": {"cell": {"a": 4.923, "c": 5.418}, "sites": [["Si", "3a", 0.4693, 0, "2/3"], ["O", "6c", 0.1448, 0.7315, 0.5483]], "relaxed_in": "r²SCAN", "starting_structure": "a measured one from the Crystallography Open Database"}, "values": {"stable_charges": null, "transition_levels": null}, "ground_state": {"method": "r²SCAN", "program": "our DFT code", "energy_above_hull_meV_per_atom": 0, "magnetic_order": "none"}, "notes_on_the_results": {"notes": ["VASP then relaxed the perfect cell and six of the defect's structures in DD-RSH-CAM, on the same lattice. The perfect cell's atoms moved by up to 0.12 Å, which gained 1.12 eV, and the defect's structures were given the same moves beforehand. The valence-band top is the perfect cell's highest level, moved by r²SCAN's step from its k-point to the true top. The gap of 10.94 eV is DD-RSH-CAM's by our DFT code on r²SCAN's structure, plus the 0.09 eV by which relaxing widened it at the cell's k-point. DD-RSH-CAM's share of exact exchange falls from 100% at short range to 42% at long range, which is the inverse of the crystal's electronic permittivity, and is half way between at 0.3 Å.", "With r²SCAN, VASP also relaxed the states that are stable or nearly so in a larger supercell, of 162 atoms whose images lie 13.8 Å apart, and corrected them likewise. That changed their energies by −0.06 eV at +1, −0.05 eV at 0, −0.08 eV at −1 and +0.10 eV at −2. DD-RSH-CAM wasn't run in that cell, and its energies at those charges are given the same changes. A still larger cell might move a level by up to as much again, either way.", "Its levels in DD-RSH-CAM aren't settled, since not every run finished soundly.", "Counting from the valence-band top, the study from r²SCAN's energies, in HSE06's gap of 7.8 eV, has (+1/0) at 1.21 eV; (0/−1) at 4.62 eV; (−1/−2) at 5.20 eV. That puts (+1/0) 6.56 eV, (0/−1) 3.16 eV and (−1/−2) 2.58 eV below HSE06's conduction-band bottom. That study's energy at a charge of +1 isn't plain r²SCAN's, whose self-interaction tends to spread a carrier. The trapped hole's energy is taken from its orbital, as calculated in the same structure without that carrier.", "These further numbers aren't settled. A state at a charge of +2 isn't counted, since in the hybrid even the atoms far from the defect moved a long way. If it is counted, then by DD-RSH-CAM's own states, at +2, +1, 0, −1 and −2, (+2/+1) lies 0.89 eV above the valence-band top, (+1/0) lies 2.40 eV above the valence-band top, (0/−1) lies 3.86 eV below the conduction-band bottom and (−1/−2) lies 3.77 eV below the conduction-band bottom.", "This defect has settled charges or levels only in r²SCAN, so no other functional confirms them."]}, "run_times": {"this_property": ["Our DFT code, r²SCAN DFPT permittivity and Born charges with their ground state (9 atoms, 5×5×5 k-mesh, further k-points of its own for the field's response): 7 s on 4 vCPUs (AMD EPYC 9R45).", "Our DFT code, RPA@r²SCAN dielectric matrix at one q-point with its ground state (9 atoms, 9 k-points, 1,021 empty bands, 150 eV screening cutoff): 10 s on 16 vCPUs (AMD EPYC).", "Our DFT code, DD-RSH-CAM single point (9 atoms, 4×4×4 k-mesh): 12 s on 16 vCPUs (AMD EPYC).", "Our DFT code, DD-RSH-CAM's screened stand-in single point with band energies (9 atoms, 4×4×4 k-mesh, bands at 3 k-points): 17 s on 16 vCPUs (AMD EPYC).", "Our DFT code, r²SCAN single point (9 atoms, 5×5×5 k-mesh): 3 s on 4 vCPUs (AMD EPYC).", "Our DFT code, HSE06 single point with band energies (9 atoms, 4×4×4 k-mesh, bands at 3 k-points): 11 s on 16 vCPUs (AMD EPYC).", "Our DFT code, r²SCAN single point with band energies (9 atoms, 180 k-points, bands at 4 k-points): 4 s on 4 vCPUs (AMD EPYC).", "Our DFT code, r²SCAN DFPT Γ-point phonons, permittivity and Born charges with their ground state (9 atoms, 5×5×5 k-mesh, further k-points of its own for the field's response): 11 s on 16 vCPUs (AMD EPYC).", "pydefect, finite-size charge corrections, 35 runs: 2 to 5 s each on 4 vCPUs (AMD EPYC), summing to 88 s.", "Its runs, timed or not, include those on the perfect crystal, and the semilocal search for the defect's structures."]}}